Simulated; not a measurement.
{"formula": "Y5Pt2Sb", "space_group": "I4/mcm", "property": "Bader charges", "method": {"name": "r²SCAN, with Bader's analysis of an all-electron density by linearised augmented plane waves (LAPW), on the structure that was relaxed by PAW", "program": "The DFT code, after a first analysis in the DFT code", "known_error": "LAPW is used since a first analysis by PAW showed a very flat density between the atoms. There a small change of the density can create, remove or multiply the electrons outside the atoms, and the DFT code warns that even a small error or strain can change an atom's charge by over 1 e. We give no figure for LAPW's own error, and these values are for one functional, one volume and one k-mesh, and for its default basis. A larger basis can still change or remove a faint maximum."}, "notes": ["Sites are numbered by element in the order of the structure's list, and are given only where an element's atoms differ by 0.05 e or more.", "A Bader charge is not an oxidation state: in a salt it's usually smaller, and in an alloy it also counts how the atoms share the space.", "Our own script averages the atoms' charges, and gives any maximum of the density on a bond between two like atoms of a non-metal or metalloid to those atoms.", "Electrons between the atoms, as in an electride, count as an atom's unless the density has a maximum there.", "The values leave out spin–orbit coupling."], "values": {"mean_charges_e": {"Y": 1.49, "Pt": -2.53, "Sb": -2.19}, "charges_of_unlike_sites_e": {"Y1": 1.55, "Y2": 1.47}, "mean_basin_volumes_Å3": {"Y": 18.2, "Pt": 34.3, "Sb": 43.6}, "electrons_outside_the_atoms_per_formula_unit": 0.18}, "structure": {"cell": {"a": 7.785, "c": 13.557}, "sites": [["Y", "4c", 0, 0, 0], ["Y", "16l", 0.1566, 0.6566, 0.1386], ["Pt", "8h", 0.3615, 0.8615, 0], ["Sb", "4a", 0, 0, 0.25]], "relaxed_in": "r²SCAN", "starting_structure": "a calculated one from the Materials Project"}, "ground_state": {"method": "r²SCAN", "program": "dft", "energy_above_hull_meV_per_atom": 11, "magnetic_order": "none"}, "notes_on_the_results": {"notes": ["The density has maxima away from the nuclei, whose 0.18 electrons per formula unit belong to no atom.", "Those maxima are faint: on the way to a nearby nucleus the density falls by at most 0.58%. The charges of a formula unit's atoms add up to the electrons outside the atoms, and so depend on them too.", "No other run in this record confirms LAPW's figures."]}, "run_times": {"this_property": ["r²SCAN single point with Bader charges (16 atoms, 245 k-points): 15 s on 16 vCPUs (AMD EPYC).", "r²SCAN all-electron LAPW single point with Bader charges (16 atoms, 245 k-points): 4.9 min on 4 vCPUs (Intel Xeon).", "Together these used 24 vCPU-minutes."]}}